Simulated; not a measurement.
{"step": "Mo(PF3)5* → Mo(PF3)4* + PF3*", "face": "tetragonal MoSi₂(110)", "about": "Part of a network of reactions for the thermal atomic layer deposition of MoSi2 on itself. The slab was cut from the crystal at rev-vdW-DF2's lattice (a = 3.215, c = 7.867 Å), and is 6.8 Å thick, with its lowest 50% of atoms held and Mo and Si outermost. In rev-vdW-DF2 its surface energy is 8% above that of the lowest face that was tried, (112), at chemical potentials midway between those of the film's equilibria with its two neighbouring solids. In rev-vdW-DF2's tests of this slab with Cl, CO and an adatom, a finer k-mesh than the energies' moved an energy of adsorption by up to 0.005 eV (0.2%), a wider cell (where the site was the same) by 0.007 eV (0.3%), and more held layers by 0.04 eV (2.1%), where the percentages are of those energies' mean size. The film is taken to be this form of the crystal, though it may grow in another, or be amorphous.", "method": "Plane-wave PAW DFT in our DFT code. rev-vdW-DF2 made the structures and vibrations, from starts that learned potentials proposed, and r²SCAN+rVV10, optB88-vdW and RPBE are single points on those structures. optB88-vdW is close kin to rev-vdW-DF2, so their agreement shows little, and RPBE has no dispersion, so it binds large fragments too weakly. A star marks what is adsorbed. Each fragment is alone in its cell on a clean face, where a film that grows is crowded and rough. Energies are electronic, with no zero-point energy unless they say so. The slab is Mo36Si72, with its lowest 54 atoms held, in a cell of 1.61 nm² by 25 Å, with a dipole correction. Its k-mesh is 2×2 shifted for structures and 3×3 shifted for energies, which are extrapolated from a Gaussian smearing of 0.2 eV. Each energy had a search for lower electronic states. rev-vdW-DF2's also tested for a magnet, and the other methods have spin only where it found one. Wavenumbers are with the slab held still, so by the reduced mass the stretch of a bond to one of its atoms is too low, by up to about half where that atom is much the lighter. Reactants and products are each at their lowest found, and apart, from runs that aren't among those timed here. Atoms count as bonded within 1.22 times the sum of their covalent radii plus 0.1 Å, and hollows of different stacking aren't told apart.", "search": "The learned potential PET-MAD began 18 scans and 40 guesses with the bonds half made, and refined the lowest, which it also tried at 24 other places. Another learned potential climbed from 32 copies of the lowest tops. DFT tried 3 of the lowest paths, and a lower one may exist. Moves between sites and conformers are taken to be faster than the step. One calculator jumped between all these structures, which is the likely cause of any warning on its trajectory's energy.", "known_errors": ["Against 15 barriers of small molecules on Ru, Rh, Ir and NiAl, derived from measurements (three are those of functionals that match molecular beams, one of them RPBE), the mean absolute error was 0.41 eV (46% of the mean size) in rev-vdW-DF2, 0.50 (55%) in r²SCAN+rVV10, 0.35 (39%) in optB88-vdW and 0.16 (18%) in RPBE. On average rev-vdW-DF2 put the 7 from the gas 0.56 eV (77%) too low, the 5 splittings on the surface 0.29 eV (31%) too low and the 3 recombinations 0.28 eV (22%) too high. In rev-vdW-DF2, 29 differences between them of over 0.2 eV (0.87 on average) were 58% off, and 86% had the right sign. So rev-vdW-DF2 missed our pass mark (0.2 eV and 25%, with differences under 50% off and 85% right in sign). RPBE met it. Trends between faces are barely tested. No measured case had a halogen, a precursor or a large ligand, or was on Mo or a silicide.", "In all 26 whole reactions that were checked against tabulated enthalpies (of metal halides, carbonyls and RuO₄), all four methods put the way from the gaseous precursor to the film too far uphill, by a mean 1.6 to 1.9 eV a molecule (47% to 57% of the mean size). Their spread doesn't show this error, and how it's shared among the steps is unknown.", "A random 162 steps were searched again on PET-MAD alone, about three times as hard and from another seed. In rev-vdW-DF2 its top was over 0.1 eV lower (about 14% of a typical barrier) in 24, and that much higher in 11. Only 10 of the lower ones were converged saddles that lead to the products, and those were at most 0.5 eV lower.", "As a test of the program alone, VASP made r²SCAN+rVV10 single points on the same structures for 1099 steps of smaller fragments without spin. Its barriers differed from our DFT code's by a mean 0.004 eV (0.6% of their mean size), and by at most 0.03."], "outcome": "On the lowest proposed path DFT couldn't converge this step's saddle, so the barrier is only an estimate, which may be too high or too low. The top is no stationary point: DFT relaxed it with its reacting coordinates held where PET-MAD's path was highest, and with springs on any other bond within the adsorbate that was about to part. ", "reaction_energy_eV": {"rev-vdW-DF2": -2.15, "r²SCAN+rVV10": -2.23, "optB88-vdW": -1.95, "RPBE": -1.95, "range": "0.28 eV, 14% of their mean size (0.28 eV without RPBE)", "signs": "agree"}, "in_rev-vdW-DF2": {"apart": {"Mo(PF3)5*": "Mo to 1 Si; F to 1 Mo (×2)", "Mo(PF3)4*": "Mo to 2 Mo and 2 Si; F to 1 Mo (×2)", "PF3*": "P to 1 Mo"}, "at_the_top": {"bonds_to_the_slab_Å": {"Mo1–Si(s)": [2.74], "Mo1–Mo(s)": [3.05], "F8–Mo(s)": [2.39], "P19–Si(s)": [2.34, 2.53], "P19–Mo(s)": [3.13], "F20–Mo(s)": [2.17], "F21–Mo(s)": [2.19]}, "own_bonds_Å": {"Mo1–P3": 2.39, "F2–P3": 1.59, "P3–F4": 1.59, "P3–F5": 1.59, "Mo1–P7": 2.31, "F6–P7": 1.59, "P7–F8": 1.66, "P7–F9": 1.59, "Mo1–P11": 2.27, "F10–P11": 1.58, "P11–F12": 1.6, "P11–F13": 1.59, "Mo1–P15": 2.34, "F14–P15": 1.58, "P15–F16": 1.57, "P15–F17": 1.58, "F18–P19": 1.62, "P19–F20": 1.89, "P19–F21": 1.89}, "bader_charge_e": -1.49, "bader_charges_e": {"Mo1": 0.59, "F2": -0.8, "P3": 2.15, "F4": -0.79, "F5": -0.82, "F6": -0.79, "P7": 2.08, "F8": -0.8, "F9": -0.8, "F10": -0.79, "P11": 2.16, "F12": -0.81, "F13": -0.81, "F14": -0.79, "P15": 2.26, "F16": -0.78, "F17": -0.79, "F18": -0.78, "P19": 1.03, "F20": -0.72, "F21": -0.71}, "work_function_eV": {"clean": 4.45, "with_it": 5.37}, "d_band_centre_of_the_bonded_atoms_when_clean_eV": -0.11, "largest_move_of_a_slab_atom_Å": 0.18, "wavenumbers_cm-1": "31i 34 38 42 51 64 69 77 80 82 92 104 107 111 127 130 134 146 156 173 181 189 192 195 204 212 221 225 225 230 276 284 288 299 316 318 330 344 351 363 372 377 381 383 394 433 477 479 486 505 602 711 754 762 768 776 787 794 801 801 829 837 869", "structure_Å": "Mo1 0.00 0.00 2.63; F2 2.04 2.85 3.03; P3 0.57 2.26 3.18; F4 0.44 2.53 4.74; F5 -0.25 3.57 2.80; F6 -1.43 -2.40 4.49; P7 -0.84 -2.11 3.05; F8 -2.22 -2.63 2.29; F9 -0.09 -3.50 2.92; F10 -2.25 0.67 5.03; P11 -2.01 0.63 3.47; F12 -3.35 -0.17 3.13; F13 -2.60 2.08 3.17; F14 1.62 -1.84 4.96; P15 1.05 -0.39 4.68; F16 0.23 -0.24 6.02; F17 2.32 0.43 5.13; F18 3.99 -1.07 3.43; P19 3.24 -0.68 2.05; F20 2.44 -2.39 2.04; F21 4.13 0.99 2.08; Si(s) -0.20 -1.23 0.18; Mo(s) -0.16 1.41 -0.07; Mo(s) -2.46 -2.59 -0.08; Si(s) 4.41 -1.27 0.11; Si(s) 2.02 0.05 -0.04; Mo(s) 2.07 -2.64 -0.09; Mo(s) 4.36 1.41 -0.05"}}, "notes": ["Whatever has over nine atoms other than H is in a wider cell than the rest. Each energy is taken against its own cell's clean slab."], "run_times": ["a search for a fragment's poses with the learned potential PET-MAD (129 atoms): 1,618 s on 16 vCPUs (AMD EPYC).", "a search for a step's saddles with the learned potential PET-MAD (129 atoms): 3,355 s on 16 vCPUs (AMD EPYC).", "rev-vdW-DF2 search for a saddle and its ends in our DFT code, with the learned potential PET-MAD choosing the steps, 2 runs (129 atoms): 582 to 3,363 s each on 16 vCPUs (AMD EPYC, Intel Xeon).", "rev-vdW-DF2 relaxation of a slab in our DFT code (108 atoms): 53 s on 16 vCPUs (Intel Xeon).", "rev-vdW-DF2 single point on a slab in our DFT code, with a search for lower electronic states, 3 runs (108 to 129 atoms): 39 to 999 s each on 16 vCPUs (AMD EPYC, Intel Xeon).", "r²SCAN+rVV10 single point on a slab in our DFT code, with a search for lower electronic states, 2 runs (108 to 129 atoms): 234 to 594 s each on 16 vCPUs (AMD EPYC, Intel Xeon).", "optB88-vdW single point on a slab in our DFT code, with a search for lower electronic states, 2 runs (108 to 129 atoms): 76 to 81 s each on 16 vCPUs (AMD EPYC).", "RPBE single point on a slab in our DFT code, with a search for lower electronic states, 2 runs (108 to 129 atoms): 76 to 95 s each on 16 vCPUs (AMD EPYC, Intel Xeon).", "searches for saddles and their ends with a learned potential, and not DFT (129 atoms): 39 s on one shared H100.", "rev-vdW-DF2 force constants of an adsorbate by finite differences in our DFT code, 4 runs (129 atoms): 768 to 1,602 s each on 16 vCPUs (AMD EPYC, Intel Xeon)."]}